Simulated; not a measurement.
{"formula": "BaZrO3", "space_group": "Pm-3m", "property": "the elastic constants, and the bulk, shear and Young's moduli", "method": {"name": "small strains, starting from the crystal as relaxed in rVV10", "program": "VASP 6.6.1", "run_in": "rVV10", "as_run": ["VASP strained the relaxed crystal, in rVV10."], "in_general": "The cell is strained slightly along each independent direction, its atoms are relaxed, and the elastic constants are read from the stresses, in the ground state's own method and magnetic order. The moduli are Hill's means for a dense polycrystal at 0 K. They say how a perfect crystal gives at first, and nothing of when it yields or breaks. Our DFT code, VASP or ABINIT gives the forces and stresses, and our own scripts fit the constants to them. Outside our DFT code they also relax the atoms, and they correct VASP's stress for its cutoff."}, "notes": ["VASP strained the relaxed crystal, in rVV10."], "values": {"bulk_modulus_in_GPa": 152, "shear_modulus_in_GPa": 93, "Young's_modulus_in_GPa": 232}, "structure": {"cell": {"a": 4.242}, "sites": [["Ba", "1a", 0, 0, 0], ["Zr", "1b", 0.5, 0.5, 0.5], ["O", "3c", 0, 0.5, 0.5]], "relaxed_in": "rVV10", "starting_structure": "a measured one from the Crystallography Open Database"}, "notes_on_the_results": {"notes": ["Elastic constants in GPa (atoms relaxed under strains of about 1%): C₁₁ = 297, C₁₂ = 80.4, C₄₄ = 84.5.", "A polycrystal, by Hill's mean: bulk modulus 152 GPa, shear modulus 93.3 GPa, Young's modulus 232 GPa, Poisson's ratio 0.25."]}, "run_times": {"this_calculation": ["The learned potential PET-OMat, finite-difference Hessian to precondition DFT's relaxation, 2 runs (5 atoms): 1 s each on 4 vCPUs (AMD EPYC).", "VASP, rVV10 relaxation in a fixed cell for the elastic constants, 2 runs (5 atoms, 256 k-points, 1 step): 35 to 40 s each on 16 vCPUs (AMD EPYC).", "Together these used 20 vCPU-minutes."]}}